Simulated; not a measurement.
{"conductor": "CoSi2 (fluorite)", "space_group": "Fm-3m (225)", "shape": "a free-standing (100) film with both faces ending in Si", "atoms_in_the_bare_cut's_repeat": "Co2Si6", "cover_on_the_upper_face": "H", "nominal_thickness_nm_at_r²SCAN's_lattice": 0.71, "series": ["The (100) films of CoSi2 (fluorite) with both faces ending in Si, with H on the upper face", "Covers on the 0.71 nm (100) film of CoSi2 (fluorite) with both faces ending in Si"], "about": "The ballistic conductance counts the channels that are open along the current, with the atoms at rest. It's the most that this perfect periodic structure could pass, with ideal contacts, and isn't a resistivity: a real line conducts far less once it's longer than a mean free path, and roughness can scatter its surface's states most.", "method": "Plane-wave PAW DFT in VASP, in r²SCAN, PBEsol and RPBE, at 450 eV, with the datasets H, Si and Co, about 13 Å of vacuum and no dipole correction. The structure is r²SCAN's, and in PBEsol and RPBE it's scaled evenly to that method's own bulk volume, without being relaxed again. The self-consistent run, which gives the work function, has a Gaussian smearing of 0.06 eV, and k-points that span 60 Å or more. In its fixed potential we took the bands and their slopes at 429 k-points in r²SCAN, on a mesh that is 2 times as fine near the Fermi level. Our own script then continued each level linearly across its cell of that mesh, found the chemical potential at 300 K, and averaged the number of open channels over the electrons' energies. The bulk's values are calculated likewise, along the same direction. The nominal thickness is that of a layer that holds the conductor's atoms at the bulk's mean volume for an atom. The adsorption energy is over the bare film and half of a molecule of H2, at 0 K and with no zero-point energy, so a negative one binds. 1 fΩ m² is 10⁻¹⁵ Ω m², and one quantum is 77.5 µS.", "structure_found_by": "It's a flat cut through the crystal. It keeps r²SCAN's bulk lattice along its plane, in the shortest repeat. PBEsol relaxed all its atoms, both as cut and from a shaken start with no symmetry. The shaken one ended no lower, to within 5 meV, so r²SCAN then relaxed the other. Longer repeats and other packings weren't searched, so it needn't be the lowest form, and a real film might reconstruct or break up. One H atom in each repeat was then set on the upper face at 6 places in turn, and the whole film was shaken and relaxed in PBEsol. Those ended up to 1.22 eV apart, and r²SCAN relaxed the lowest, in any symmetry that it nearly had and that cost it no energy. Other coverages, other orders and starts beneath the face weren't tried. The cover has one atom in each repeat of the bare film, or 7.1 per nm². It's perfectly ordered, so it changes the bands but scatters nothing. Its atoms lie 3.8 Å apart, in rows that are 3.8 Å apart and run at 0° to [011] and 45° to [001]. r²SCAN's relaxation has 0.1 eV of smearing, and k-points that span 40 Å or more. With those it also tried a start with parallel moments and one with mixed signs. No moment of 0.1 μB stayed that lowers the cell by 3 meV, so the final runs start with no spin.", "tests": "Our sums gave free electrons' exact conductance within 1% in one, two and three dimensions, but they can miscount at a node or a small gap, usually upwards, unless the mesh there is very fine. Several metals' bulk conductances are within about 1% of those that a second code, our DFT code, gave by another method, and CoSi's and CuAl2's within 3%. A finer mesh moved most tested bulks' by at most about 1%. In seven films, of Cu, Ru, Mo, NiAl, MoP, CoSi and NbAs, a cutoff of 600 eV, 5 Å more vacuum, denser k-points or a finer mesh for the bands moved r²SCAN's conductance by at most 1.1%, its excess energy by 0.4% and its work function by 0.03 eV (0.7%). ", "lab_check": "The conductance hasn't been checked against measurements. The work functions missed our check, on 24 clean faces of ten elements, in films of 1.5 nm or more, against Derry, Kern and Worth's recommended values (as arXiv:1902.07811 quotes them). On average r²SCAN's were 0.28 eV (5.9%) off, PBEsol's 0.20 eV (4.2%) and RPBE's 0.41 eV (8.7%), mostly too low, where our mark was 5%. Their changes between faces were 38 to 43% off, against a mark of 35%, though about 89% had the right sign.", "results": {"r²SCAN": {"ballistic_conductance_along": {"[011]": {"in_quanta_of_2e2_over_h_per_nm_of_width": 6.7, "per_area_of_the_cross_section_per_fOhm_m2": 0.733, "the_bulk's_per_fOhm_m2": 0.799, "over_the_bulk's": 0.917, "over_the_bare_film's": 0.934, "quanta_with_the_chemical_potential_shifted_by_eV": {"-0.2": 7.87, "-0.1": 6.89, "+0.1": 6.85, "+0.2": 7.07}, "conductivity_over_the_bulk's_if_all_states_had_one_lifetime": 0.834}, "[001]": {"in_quanta_of_2e2_over_h_per_nm_of_width": 6.59, "per_area_of_the_cross_section_per_fOhm_m2": 0.721, "the_bulk's_per_fOhm_m2": 0.793, "over_the_bulk's": 0.91, "over_the_bare_film's": 0.82, "quanta_with_the_chemical_potential_shifted_by_eV": {"-0.2": 7.38, "-0.1": 6.73, "+0.1": 6.69, "+0.2": 6.86}, "conductivity_over_the_bulk's_if_all_states_had_one_lifetime": 0.714}}, "density_of_states_at_the_chemical_potential_per_eV_and_atom_of_the_conductor": 0.307, "the_bulk's_density_of_states": 0.32, "mean_of_the_two_faces'_work_functions_eV": 4.78, "adsorption_energy_eV_per_atom": -0.64}, "PBEsol": {"lengths_scaled_by": 0.9999, "ballistic_conductance_along": {"[011]": {"in_quanta_of_2e2_over_h_per_nm_of_width": 6.77, "per_area_of_the_cross_section_per_fOhm_m2": 0.741, "the_bulk's_per_fOhm_m2": 0.804, "over_the_bulk's": 0.922, "over_the_bare_film's": 0.999, "quanta_with_the_chemical_potential_shifted_by_eV": {"-0.2": 7.44, "-0.1": 6.76, "+0.1": 7.01, "+0.2": 7.66}, "conductivity_over_the_bulk's_if_all_states_had_one_lifetime": 0.841}, "[001]": {"in_quanta_of_2e2_over_h_per_nm_of_width": 6.66, "per_area_of_the_cross_section_per_fOhm_m2": 0.729, "the_bulk's_per_fOhm_m2": 0.806, "over_the_bulk's": 0.905, "over_the_bare_film's": 0.892, "quanta_with_the_chemical_potential_shifted_by_eV": {"-0.2": 7.05, "-0.1": 6.62, "+0.1": 6.83, "+0.2": 7.31}, "conductivity_over_the_bulk's_if_all_states_had_one_lifetime": 0.714}}, "density_of_states_at_the_chemical_potential_per_eV_and_atom_of_the_conductor": 0.321, "the_bulk's_density_of_states": 0.337, "mean_of_the_two_faces'_work_functions_eV": 4.73, "adsorption_energy_eV_per_atom": -0.6}, "RPBE": {"lengths_scaled_by": 1.0134, "ballistic_conductance_along": {"[011]": {"in_quanta_of_2e2_over_h_per_nm_of_width": 6.96, "per_area_of_the_cross_section_per_fOhm_m2": 0.751, "the_bulk's_per_fOhm_m2": 0.783, "over_the_bulk's": 0.959, "over_the_bare_film's": 1.13, "quanta_with_the_chemical_potential_shifted_by_eV": {"-0.2": 7.06, "-0.1": 6.72, "+0.1": 7.37, "+0.2": 8.12}, "conductivity_over_the_bulk's_if_all_states_had_one_lifetime": 0.884}, "[001]": {"in_quanta_of_2e2_over_h_per_nm_of_width": 6.8, "per_area_of_the_cross_section_per_fOhm_m2": 0.734, "the_bulk's_per_fOhm_m2": 0.787, "over_the_bulk's": 0.932, "over_the_bare_film's": 0.988, "quanta_with_the_chemical_potential_shifted_by_eV": {"-0.2": 6.78, "-0.1": 6.6, "+0.1": 7.08, "+0.2": 7.58}, "conductivity_over_the_bulk's_if_all_states_had_one_lifetime": 0.745}}, "density_of_states_at_the_chemical_potential_per_eV_and_atom_of_the_conductor": 0.347, "the_bulk's_density_of_states": 0.354, "mean_of_the_two_faces'_work_functions_eV": 4.64, "adsorption_energy_eV_per_atom": -0.48}}, "agreement_on_the_conductance_per_area": {"[011]": {"range_across_methods_as_percent_of_their_mean": 2, "it_is": "below the bulk's in every method"}, "[001]": {"range_across_methods_as_percent_of_their_mean": 2, "it_is": "below the bulk's in every method"}}, "inside_the_film": {"about": "In r²SCAN. The shares of the conductance along [011] weigh each state by its projections on the atoms' spheres, which favour d orbitals.", "layers": 5, "spacings_of_the_top_layers_in_the_bulk_and_here_A": [[1.328, 1.282], [1.328, 1.349], [1.328, 1.312]], "the_cover": {"atoms_per_nm2": 7.1, "height_over_the_conductor's_highest_atom_A": 1.42, "bonds_within_1.25_times_its_shortest_A": {"Si": [1.49]}, "percent_of_the_conductance": 0.5}, "percent_of_the_conductance_by_layer_from_the_top": [["Si2", 12.1], ["Co", 29.0], ["Si2", 6.3], ["Co", 33.9], ["Si2", 18.2]]}, "structure_in_r²SCAN": {"repeat_A": [[3.757, 0.0, 0.0], [0.0, 3.757, 0.0]], "currents'_directions": {"[011]": [1.0, 0.0, 0.0], "[001]": [0.707, 0.707, 0.0]}, "atoms_A": [["Si", 3.801, 1.886, 7.504], ["Si", 1.926, 0.007, 7.455], ["Co", 1.926, 1.886, 8.794], ["Si", 1.91, 0.007, 10.101], ["Si", 3.808, 1.886, 10.11], ["Co", 3.791, 0.007, 11.455], ["Si", 3.467, 1.886, 12.843], ["Si", 1.881, 0.007, 12.63], ["H", 0.168, 1.886, 14.259]]}, "run_times": ["r²SCAN relaxation of a bulk crystal, in VASP, 4 runs (2 to 3 atoms): 14 to 49 s each on 16 vCPUs (AMD EPYC, Intel Xeon).", "r²SCAN bands of a bulk crystal, in VASP (3 atoms): 301 s on 32 vCPUs (AMD EPYC).", "PBEsol relaxation of a bulk crystal, in VASP, 4 runs (2 to 3 atoms): 5 to 26 s each on 16 vCPUs (AMD EPYC, Intel Xeon).", "PBEsol bands of a bulk crystal, in VASP (3 atoms): 138 s on 32 vCPUs (AMD EPYC).", "RPBE relaxation of a bulk crystal, in VASP, 4 runs (2 to 3 atoms): 9 to 20 s each on 16 vCPUs (AMD EPYC, Intel Xeon).", "RPBE bands of a bulk crystal, in VASP (3 atoms): 169 s on 32 vCPUs (AMD EPYC).", "PBEsol relaxation of a film, in VASP, 9 runs (8 to 9 atoms): 26 to 655 s each on 16 vCPUs (AMD EPYC, Intel Xeon).", "r²SCAN relaxation of a film, in VASP, 2 runs (8 to 9 atoms): 203 to 401 s each on 16 vCPUs (AMD EPYC).", "r²SCAN single point of a film, in VASP, 5 runs (8 to 9 atoms): 85 to 309 s each on 16 vCPUs (AMD EPYC, Intel Xeon).", "r²SCAN bands of a film, in VASP, 2 runs (8 to 9 atoms): 647 to 1,513 s each on 16 vCPUs (AMD EPYC, Intel Xeon).", "r²SCAN single point of a bulk crystal, in VASP, 2 runs (2 to 3 atoms): 27 to 85 s each on 16 vCPUs (AMD EPYC).", "PBEsol bands of a film, in VASP, 2 runs (8 to 9 atoms): 409 to 671 s each on 16 vCPUs (AMD EPYC, Intel Xeon).", "PBEsol single point of a bulk crystal, in VASP, 2 runs (2 to 3 atoms): 9 to 26 s each on 16 vCPUs (AMD EPYC, Intel Xeon).", "RPBE bands of a film, in VASP, 2 runs (8 to 9 atoms): 415 to 422 s each on 16 vCPUs (AMD EPYC, Intel Xeon).", "RPBE single point of a bulk crystal, in VASP, 2 runs (2 to 3 atoms): 9 to 27 s each on 16 vCPUs (AMD EPYC).", "PBEsol relaxation of a film, in VASP, which ended unfinished (9 atoms): 699 s on 16 vCPUs (Intel Xeon).", "r²SCAN relaxation of a molecule, in VASP, 2 runs (2 atoms): 26 to 31 s each on 16 vCPUs (AMD EPYC).", "r²SCAN single point of a molecule, in VASP (2 atoms): 12 s on 16 vCPUs (AMD EPYC).", "PBEsol single point of a film, in VASP (8 atoms): 62 s on 16 vCPUs (AMD EPYC).", "PBEsol relaxation of a molecule, in VASP, 2 runs (2 atoms): 6 to 11 s each on 16 vCPUs (AMD EPYC, Intel Xeon).", "PBEsol single point of a molecule, in VASP (2 atoms): 7 s on 16 vCPUs (AMD EPYC).", "RPBE single point of a film, in VASP (8 atoms): 43 s on 16 vCPUs (Intel Xeon).", "RPBE relaxation of a molecule, in VASP, 2 runs (2 atoms): 6 to 25 s each on 16 vCPUs (AMD EPYC).", "RPBE single point of a molecule, in VASP (2 atoms): 8 s on 16 vCPUs (AMD EPYC)."]}